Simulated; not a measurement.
{"formula": "MgPd4", "space_group": "I4/m", "property": "relaxed structure and formation energy", "method": {"name": "r²SCAN", "program": "dft", "known_error": "On alloys and other crystals with few anions or none in our tests, it missed measured formation enthalpies by 0.05 eV per atom and volumes by 1.5% on average. Its competing phases and elements may have used one too. Put on one zero, their energies agreed within 0.13 meV per atom in nine of ten, but about one magnetic run in fifty ended in another state."}, "notes": ["A learned potential took the relaxation's first steps, and DFT finished it. No distortion of lower symmetry was looked for, except any that an order of spins or orbitals brings, so the crystal may be unstable against one.", "The hull is built from a list of measured and predicted phases of these elements, in the same method. Most of those were relaxed by a learned potential and then loosely by DFT, which in a few left the potential's cell as it was.", "In our tests the cohesive energies of 22 transition metals missed by 0.4 eV per atom on average, and a compound carries its elements' errors in proportion.", "The states at the Fermi level are averaged over about 0.1 eV.", "The formation energy is relative to hcp Mg and fcc Pd (ferromagnetic in r²SCAN, unlike the real metal; the moments lower that metal by about 10 meV per Pd atom).", "Our list of phases has no other structure of this formula, so none was compared."], "values": {"formation_energy_eV_per_atom": -0.387, "energy_above_hull_meV_per_atom": 1, "cohesive_energy_eV_per_atom": 4.01, "band_gap_eV": 0.0, "states_at_fermi_level_per_eV_per_atom": 0.99, "unenhanced_sommerfeld_coefficient_mJ_per_K2_per_mol_of_atoms": 2.33, "density_g_per_cm3": 9.87, "volume_Å3_per_atom": 15.14, "magnetic_order": "none", "list_of_orders": [{"order": "parallel spins", "energy_meV_per_magnetic_atom": -0.7}, {"order": "no moments", "energy_meV_per_magnetic_atom": 0}], "dimensions_of_bonding": 3, "is_polar": false, "nearest_neighbours_Å": {"Mg–Pd": 2.76}, "neighbours": {"Mg": "12 Pd (4 at 2.76 and 8 at 2.79 Å) [cuboctahedron]", "Pd": "3 Mg (1 at 2.76 and 2 at 2.79 Å) and 9 Pd (1 at 2.76, 2 at 2.77 and 6 at 2.78 Å) [cuboctahedron]"}, "shortest_distances_of_other_pairs_Å": {"Mg–Mg": 3.97}, "lowest_mixture_of_other_formulas": [{"formula": "MgPd5", "space_group": "Cmmm", "share_of_atoms": 0.6, "formation_energy_eV_per_atom": -0.334, "structure_is_from": "Alexandria"}, {"formula": "MgPd3", "space_group": "I4/mmm", "share_of_atoms": 0.4, "formation_energy_eV_per_atom": -0.471, "structure_is_from": "the Materials Project"}], "energy_above_that_mixture_meV_per_atom": 1}, "structure": {"cell": {"a": 6.177, "c": 3.967}, "sites": [["Mg", "2a", 0, 0, 0], ["Pd", "8h", 0.1991, 0.3992, 0]], "relaxed_in": "r²SCAN", "before_relaxation": {"source": "a calculated one, made by putting other elements into a structure from the Materials Project or the Crystallography Open Database and relaxing it with the learned potential PET-OMat", "space_group": "I4/m", "cell": {"a": 6.231, "c": 4.014}, "sites": [["Mg", "2a", 0, 0, 0], ["Pd", "8h", 0.1986, 0.3995, 0]]}}, "notes_on_the_results": {"notes": ["The relaxed crystal is itself among the listed phases, one from Alexandria.", "No state is clearly lower than this one, of those found from seven collinear starts. The list's distances and energies, per Pd, are from rougher runs with fewer k-points, on the structure relaxed from parallel spins. With the two compared states relaxed and with the full k-points, the lowest of them lies 0.1 meV per Pd below this state, which is too little to count."]}, "run_times": {"relaxation_and_ground_state": ["The learned potential PET-MAD, first guess at the structure, which DFT may not use (5 atoms): 10 s on 4 vCPUs (AMD EPYC).", "r²SCAN single point, 12 runs: from 6 s (5 atoms, 384 k-points, light settings) to 35 s (5 atoms, 384 k-points, spin-polarised, light settings) on 4 vCPUs (AMD EPYC), summing to 3.1 min.", "r²SCAN relaxation (5 atoms, 500 k-points, 4 steps): 10 s on 4 vCPUs (AMD EPYC).", "r²SCAN single point with band energies (5 atoms, 640 k-points, bands at 411 k-points): 19 s on 4 vCPUs (AMD EPYC).", "Together these used 15 vCPU-minutes."]}}